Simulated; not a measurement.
{"formula": "La2AuZn4Si3", "space_group": "P-4m2", "property": "optical response and colour of a metal", "method": {"name": "r²SCAN", "program": "dft", "known_error": "In our tests on 21 metals, its reflectance near 633 nm missed the measured one by 4 percentage points in the median, but by 19 to 28 in copper, TiN and AuAl₂, and in an earlier test by 38 in VN."}, "notes": ["The spectrum is that of independent particles, without local fields or spin–orbit coupling. The free electrons' damping isn't calculated, but taken as 0.1 eV. The transitions between bands are smeared by 0.1 eV, and their lifetimes, which would smooth peaks and dips, are left out.", "A reflectance is a flat surface's at normal incidence, and the colour is that of its mirror reflection in daylight. They and ε are means over polarisations. The film is free-standing and has that mean ε, and the sunlight is AM1.5G. The sphere is far smaller than the wavelength, and a value for a range is a mean over photon energy.", "r²SCAN misplaces the f levels of La, so the transitions from or to them are unreliable.", "The lowest plasmon is taken as the first energy at which ε₁ rises through zero with an ε₂ under 2, or under 5 if that zero is sharp. The strongest peak of energy loss can lie far higher. Over 8 eV ε₁ often grazes zero, so the plasmon can be many eV wide, and another zero could have counted. Its energy hasn't been tested against measurement."], "structure": {"cell": {"a": 4.265, "c": 10.434}, "sites": [["La", "2g", 0, 0.5, 0.2525], ["Au", "1a", 0, 0, 0], ["Zn", "1c", 0.5, 0.5, 0.5], ["Zn", "1d", 0, 0, 0.5], ["Zn", "2g", 0, 0.5, 0.8654], ["Si", "1b", 0.5, 0.5, 0], ["Si", "2g", 0, 0.5, 0.6331]], "relaxed_in": "r²SCAN", "starting_structure": "a calculated one from the Alexandria database"}, "values": {"unscreened_plasma_energy_of_free_electrons_eV": 3.31, "least_unscreened_plasma_energy_over_polarisations_eV": 1.38, "polarisation_of_plasmon_and_onset": "across c", "lowest_plasmon_eV": 13.84, "interband_onset_eV": null, "reflectance_percent": {"450 nm": 55, "550 nm": 54, "633 nm": 54, "650 nm": 54}, "permittivity_at_633_nm": {"ε1": 5.0, "ε2": 25}, "interband_ε2": {"0.5 eV": 43, "0.75 eV": 31, "1 eV": 33, "1.25 eV": 29, "1.5 eV": 26, "2 eV": 25, "3 eV": 17, "5 eV": 7.7}, "colour_CIELAB": {"L*": 79, "a*": -1, "b*": 0, "C*": 1}, "sunlight_absorbed_by_an_opaque_piece_percent": 43, "daylight_through_a_10_nm_film_percent": 18, "width_of_hyperbolic_range_eV": 0.0, "absorption_of_a_small_sphere_in_water_um2_per_um3": {"400 to 700 nm": 12, "700 to 1350 nm": 4.6}, "mean_interband_ε2_from_800_to_2500_nm": 32}, "ground_state": {"method": "r²SCAN", "program": "dft", "energy_above_hull_meV_per_atom": 49, "magnetic_order": "none"}, "notes_on_the_results": {"notes": ["The free electrons' plasma energy is 3.31 eV (3.9 across c and 1.4 along c). The plasmon is given for light polarised across c, where the crystal conducts best. That polarisation's ε₁ first rises through zero at 0.90 eV, but with an ε₂ of 29 that is too damped to count as a plasmon. The lowest zero that is sharp, or has little loss, is the plasmon at 13.84 eV.", "For light polarised across c, the ε₂ of the transitions between bands is already over 1 at 0.3 eV, the lowest energy that is looked at, so no onset is given. A clear window, in which it stays under 1 just above the plasmon, is looked for only where the plasmon lies under 5 eV.", "The absorption of a small sphere of it in water has no strong, clear peak between 0.5 and 5 eV, but rises to 69 μm² per μm³ by 5 eV. The sphere's plasmon needs ε₁ near −3.5 and a small ε₂.", "From 0.3 eV, the lowest energy that is looked at, to 0.89 eV, ε₁ is negative for one polarisation and positive for another, and that is the widest of several such stretches. But to count as hyperbolic it has to be larger in size than ε₂ in both, and no such range is 0.05 eV wide. Within that stretch it comes nearest at 0.45 eV, where ε is −46 + 66i across c and 27 + 39i along c."]}, "run_times": {"this_property": ["r²SCAN single point with independent-particle optics (10 atoms, 294 k-points, 147-point k-mesh for the optics, 132 bands, k·p interpolation between the k-points): 2.0 min on 4 vCPUs (Intel Xeon)."]}}